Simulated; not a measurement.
{"formula": "MnSn2NbO8", "space_group": "Cmmm", "property": "surface energy and band edges", "of": {"face": "(1 0 0)", "termination": "2 O, with MnSn2NbO4 at 1.30 Å beneath it as cut"}, "method": {"name": "r²SCAN+U (U = 1.7 eV on Mn) on a slab", "program": "dft", "known_error": "Magnets with a gap are untested, and on ten faces of other crystals ionisation energies were on average 0.8 eV too low in r²SCAN and 0.4 eV off in HSE06, and up to 1.7 and 1.1 too low. No slab in those tests had a U."}, "notes": ["The slab was started in the crystal's magnetic order, and no other was tried at the face.", "The band edges are the crystal's own, and leave out the face's states in the gap.", "The moments are sizes, for each element's outermost atoms, however deep those lie. Each is within a sphere whose radius is about 0.4 of its atom's shortest bond, so a change in that bond at the face changes the value by that alone.", "The cut breaks 9.6 Sn–O (2.05 Å) bonds per nm², for the two new faces together.", "The slab is bare and stoichiometric. A learned potential (PET-OMat) chose its cut and starting positions, from which r²SCAN+U relaxed it, with its middle held. A reconstruction may have been missed.", "The values leave out spin–orbit coupling.", "The remaining notes are on the crystal's structure and ground state.", "In our tests on oxides, the gap in r²SCAN with a U missed measured ones by 0.5 eV on average, and was about as often too wide as too narrow.", "r²SCAN+U can choose the wrong magnetic order, or give one to a crystal that really has none."], "caution": "Some of these results are doubtful; see the notes after them.", "values": {"surface_energy_J_per_m2": 0.93, "ionisation_energy_eV": 6.89, "electron_affinity_eV": 6.11, "gap_at_face_eV": 0.32, "filled_surface_states_above_valence_top_eV": 0.47, "tensile_surface_stress_averaged_over_directions_N_per_m": 0.2, "outer_atoms_move_out_from_slab_middle_A": {"O": {"least": -0.12, "greatest": 0.11}}, "moment_within_spheres_of_topmost_atoms_μB": {"Mn": 3.38}, "their_moment_within_spheres_in_the_crystal_μB": {"Mn": 3.38}}, "structure": {"cell": {"a": 6.693, "b": 6.574, "c": 6.323}, "sites": [["Mn", "2a", 0, 0, 0], ["Sn", "4l", 0, 0.5, 0.2469], ["Nb", "2d", 0, 0, 0.5], ["O", "4i", 0, 0.2941, 0], ["O", "4j", 0, 0.3023, 0.5], ["O", "8o", 0.1936, 0, 0.2631]], "relaxed_in": "r²SCAN+U (U = 1.7 eV on Mn)", "starting_structure": "a calculated one from the Alexandria database", "slab": {"atoms": 144, "thickness_A": 20.1, "surface_cell": {"a": 9.12, "b": 9.12, "gamma": 87.8}}}, "ground_state": {"method": "r²SCAN+U", "program": "dft", "energy_above_hull_meV_per_atom": 48, "magnetic_order": "antiferromagnetic"}, "notes_on_the_results": {"notes": ["Shaken and relaxed in DFT, the crystal itself gains a little by distorting, which may have lowered this surface energy by up to 0.05 J/m².", "A calculation of the band edges in HSE06 failed.", "In the slab's middle, the orbitals that have a U started from the crystal's own filling. Near its faces they went on from a thinner slab's, which had started from that too. The free atoms were slightly shaken. Some or all of the outer Mn ions ended in another filling than the crystal's. The outer ions' other fillings weren't searched, and one may lie lower."]}, "run_times": {"this_property": ["The learned potential PET-OMat, first guess at the structure, which DFT may not use (24 atoms): 10 s on 4 vCPUs (AMD EPYC).", "The learned potential PET-OMat, screening and relaxations of candidate slabs, 4 runs: from 1.9 min (at most 96 atoms, 1 face) to 6.6 min (at most 96 atoms, 8 faces) on 16 vCPUs (AMD EPYC), summing to 19 min.", "r²SCAN+U relaxation in a fixed cell, 8 runs (spin-polarised): from 3.0 min (48 atoms, 60 k-points, 9 steps) to 19 min (144 atoms, 9 k-points, cell with vacuum, 11 steps) on 16 vCPUs (AMD EPYC), summing to 58 min.", "r²SCAN+U single point, 16 runs (spin-polarised): from 23 s (24 atoms, 176 k-points) to 11 min (144 atoms, 12 k-points, cell with vacuum) on 16 vCPUs (AMD EPYC), summing to 61 min.", "r²SCAN+U single point (144 atoms, 42 k-points, spin-polarised, cell with vacuum): 24 min on 32 vCPUs (AMD EPYC).", "r²SCAN+U single point with band energies, 3 runs (spin-polarised): from 13 s (24 atoms, 90 k-points, bands at 1 k-point) to 15 min (144 atoms, 16 k-points, bands at 14 k-points, cell with vacuum) on 16 vCPUs (AMD EPYC), summing to 29 min.", "r²SCAN+U single point with band energies (24 atoms, 30 k-points, bands at 1 k-point, spin-polarised): 23 s on 4 vCPUs (AMD EPYC).", "HSE06 single point with band energies (24 atoms, 30 k-points, bands at 5 k-points, spin-polarised): 57 s on 16 vCPUs (AMD EPYC).", "HSE06 single point, unfinished, 2 runs (96 atoms, 4 k-points, spin-polarised, cell with vacuum): 7.5 to 15 h each on 32 vCPUs (AMD EPYC).", "Together these used 778 vCPU-hours.", "These runs were for 4 cuts of its faces together."]}}